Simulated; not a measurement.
{"formula": "Sr2MnTiO6", "space_group": "Pm-3m", "property": "relaxed structure and formation energy", "method": {"name": "r²SCAN+U (U = 1.7 eV on Mn and 1.4 eV on Ti)", "program": "dft", "known_error": "On oxides and halides with a U in our tests, it missed measured formation enthalpies by 0.03 eV per atom and volumes by 1% on average. Its competing phases and elements may have used any of our builds. Put on one zero, their energies agreed within 0.13 meV per atom in nine of ten, but about one magnetic run in fifty ended in another state."}, "notes": ["A learned potential took the relaxation's first steps, and DFT finished it. No distortion of lower symmetry was looked for, except any that an order of spins or orbitals brings, so the crystal may be unstable against one.", "The hull is built from a list of measured and predicted phases of these elements, in the same method. Most of those were relaxed by a learned potential and then loosely by DFT, which in a few left the potential's cell as it was.", "The energies of the metals with a U, and of O₂, F₂ and Cl₂, each have a shift that is fitted to measured formation enthalpies.", "A label such as Mn1 counts that element's sites, in the structure's order.", "The formation energy is relative to fcc Sr (ferromagnetic in r²SCAN, unlike the real metal; the moments lower that metal by about 8 meV per Sr atom), Mn's fitted energy, Ti's fitted energy and O₂'s fitted energy.", "In our tests on oxides, the gap in r²SCAN with a U missed measured ones by 0.5 eV on average, and was about as often too wide as too narrow.", "r²SCAN+U can choose the wrong magnetic order, or give one to a crystal that really has none."], "structure": {"cell": {"a": 7.71}, "sites": [["Sr", "8g", 0.247, 0.247, 0.247], ["Mn", "1a", 0, 0, 0], ["Mn", "3d", 0.5, 0, 0], ["Ti", "1b", 0.5, 0.5, 0.5], ["Ti", "3c", 0, 0.5, 0.5], ["O", "6e", 0.2489, 0, 0], ["O", "6f", 0.2489, 0.5, 0.5], ["O", "12h", 0.2455, 0.5, 0]], "relaxed_in": "r²SCAN+U (U = 1.7 eV on Mn and 1.4 eV on Ti)", "before_relaxation": {"source": "a calculated one from the Materials Project", "space_group": "Pm-3m", "cell": {"a": 7.833}, "sites": [["Sr", "8g", 0.248, 0.248, 0.248], ["Mn", "1a", 0, 0, 0], ["Mn", "3d", 0.5, 0, 0], ["Ti", "1b", 0.5, 0.5, 0.5], ["Ti", "3c", 0, 0.5, 0.5], ["O", "6e", 0.2512, 0, 0], ["O", "6f", 0.2497, 0.5, 0.5], ["O", "12h", 0.2476, 0.5, 0]]}}, "values": {"formation_energy_eV_per_atom": -2.994, "energy_above_hull_meV_per_atom": 16, "band_gap_eV": 0.91, "gap_is_direct": true, "least_direct_gap_eV": 0.91, "density_g_per_cm3": 5.42, "volume_Å3_per_atom": 11.46, "magnetic_order": "ferrimagnetic", "kind_of_order_is_decided_in_this_method": true, "net_moment_μB_per_formula_unit": 1.5, "dimensions_of_bonding": 3, "is_polar": false, "nearest_neighbours_Å": {"Mn–O": 1.89, "Ti–O": 1.92, "Sr–O": 2.69}, "neighbours": {"Sr": "12 O (3 at 2.69, 6 at 2.73 and 3 at 2.76 Å) [SrO₁₂ cuboctahedron]", "Mn1 and Mn2": "6 O at 1.89 to 1.94 Å [MnO₆ octahedron]", "Ti1 and Ti2": "6 O at 1.92 to 1.96 Å [TiO₆ octahedron]", "O1": "2 Mn at 1.92 and 1.94 Å (180° apart) and 4 Sr at 2.69 Å", "O2": "2 Ti at 1.92 and 1.94 Å (180° apart) and 4 Sr at 2.76 Å", "O3": "1 Mn at 1.89 Å, 1 Ti at 1.96 Å (Mn–O–Ti 180°) and 4 Sr at 2.73 Å"}, "shortest_distances_of_other_pairs_Å": {"Sr–Mn": 3.3, "Sr–Ti": 3.35, "Sr–Sr": 3.81, "Mn–Mn": 3.85, "Mn–Ti": 3.85, "Ti–Ti": 3.85}, "lowest_mixture_of_other_formulas": [{"formula": "Sr3MnTi2O9", "space_group": "P-3m1", "share_of_atoms": 0.75, "formation_energy_eV_per_atom": -3.16, "structure_is_from": "Alexandria"}, {"formula": "SrMnO3", "space_group": "C222_1", "share_of_atoms": 0.25, "formation_energy_eV_per_atom": -2.551, "structure_is_from": "the Materials Project"}], "energy_above_that_mixture_meV_per_atom": 14}, "notes_on_the_results": {"notes": ["Through its 12 O, Sr shares faces with 6 Sr, 4 Mn and 4 Ti, and corners with 12 Sr. Through its 6 O, Mn1 shares faces with 8 Sr, and corners with 6 Mn (Mn–O–Mn 180°). Through its 6 O, Mn2 shares faces with 8 Sr, and corners with 2 Mn (Mn–O–Mn 180°) and 4 Ti. Through its 6 O, Ti1 shares faces with 8 Sr, and corners with 6 Ti (Ti–O–Ti 180°). Through its 6 O, Ti2 shares faces with 8 Sr, and corners with 4 Mn and 2 Ti (Ti–O–Ti 180°).", "The crystal lies 16 meV per atom above another structure of this formula, one from the Materials Project in space group Fm-3m. That structure has a formation energy of −3.010 eV per atom and 11.4 Å³ per atom, and is listed with 10 atoms in its primitive cell. On its own mesh of k-points, that structure's gap is 1.6 eV in r²SCAN+U (a full calculation may find another magnetic order, and a gap that differs by about 1 eV).", "Occupations of the d shells' natural orbitals, out of 1 for each spin, with U = 1.7 eV on Mn and 1.4 eV on Ti: Mn1, majority 0.99 × 3, 0.46 × 2 and minority 0.30 × 2, 0.16 × 3; Mn2, majority 0.99 × 3, 0.47, 0.45 and minority 0.33, 0.30, 0.15 × 3; Ti1, 0.29 × 2, 0.18 × 3 in both spins; Ti2, 0.29, 0.27, 0.19 × 3 in both spins.", "The band gap is direct, at Γ. Both edges of the gap belong to the minority spin."]}, "run_times": {"relaxation_and_ground_state": ["The learned potential PET-OMat, first guess at the structure, which DFT may not use (40 atoms): 10 s on 4 vCPUs (AMD EPYC).", "r²SCAN+U single point, 6 runs (40 atoms, 3×3×3 k-mesh, spin-polarised): 17 to 67 s each on 4 vCPUs, summing to 4.9 min.", "r²SCAN+U single point, 13 runs (spin-polarised): from 13 s (40 atoms, 54 k-points, light settings) to 2.7 min (80 atoms, 4×4×4 k-mesh) on 16 vCPUs (Intel Xeon), summing to 9.2 min.", "r²SCAN+U search for the lowest filling of the orbitals (40 atoms, 2×2×2 k-mesh, spin-polarised, light settings): 3.4 min on 4 vCPUs (Intel Xeon).", "r²SCAN+U relaxation, 3 runs (spin-polarised, 5 steps): from 40 s (40 atoms, 54 k-points) to 2.4 min (80 atoms, 3×3×3 k-mesh) on 16 vCPUs (Intel Xeon), summing to 4.4 min.", "r²SCAN+U single point (40 atoms, 54 k-points, light settings): 82 s on 4 vCPUs (Intel Xeon).", "r²SCAN+U single point with band energies, 2 runs (40 atoms, 128 k-points, spin-polarised): 17 s (bands at 2 k-points) and 18 s (bands at 19 k-points) on 16 vCPUs (AMD EPYC).", "Together these used 4.4 vCPU-hours."]}}